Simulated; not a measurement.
{"formula": "CaZn2", "space_group": "Imma", "property": "orbital make-up of the electronic states", "method": {"name": "r²SCAN, with Löwdin's projections of the states", "program": "our DFT code", "known_error": "In our tests on 61 crystals, our DFT code and VASP agreed within 0.05 eV on a centre and 1 point on a share nine times in ten, but another choice of orbitals often changes a share by 10 to 60% of itself, and typically moves a centre by 0.1 eV, or by 0.3 for an early metal's d and 0.7 for a metal's p."}, "notes": ["Our DFT code projects the states on free atoms' orbitals, made orthogonal by Löwdin's method, and our own script averages over energy, so counts and shares are approximate.", "A shell's centre is the mean energy of the middle 80% of its filled states, over all its element's atoms, and its marks are the means around their 10% and 90% points. Its count includes its share of the bonds, so a formally empty shell has one too.", "In our tests against measurement (in arXiv:1505.05245 and arXiv:2007.11150), r²SCAN put the d states of Zn and Cd 1.6 to 3.2 eV too high.", "Energies are from the Fermi level, and states are counted down to −17 eV. A shell may have gaps between its marks, so its centre is a mean and needn't be a level. Weight in a distant band can pull a mark far out, and the centre too.", "Densities of states are of both spins, and are converged to about 5%, except beside narrow peaks and in dips. Those at the Fermi level are averaged over about 0.1 eV, so beside a steep edge they take in its tail.", "The empty d shell of Ca is projected on for the shares, and not for the counts.", "The d shell of Ca is wide enough to take in part of the neighbours' states, so its weight at the Fermi level can be too high."], "caution": "Some of these results are doubtful; see the notes after them.", "structure": {"cell": {"a": 4.537, "b": 7.332, "c": 7.434}, "sites": [["Ca", "4e", 0, 0.25, 0.0521], ["Zn", "8h", 0, 0.0641, 0.6636]], "relaxed_in": "r²SCAN", "starting_structure": "a calculated one from the Materials Project"}, "values": {"filled_shells": {"Zn 3d": {"electrons_per_atom": 10.0, "centre_eV": -7.33, "lower_mark_eV": -7.7, "upper_mark_eV": -6.9}}, "states_at_the_fermi_level_per_eV_per_atom": 0.46, "mean_states_per_eV_per_atom_in_ranges_from_the_fermi_level": {"−1.5 to 0 eV": 0.45, "−0.3 to 0 eV": 0.52, "0 to 0.3 eV": 0.45, "0 to 1.5 eV": 0.4}, "shares_at_the_fermi_level_percent": {"Ca 3d": 42, "Zn 3d": 1, "the rest": 57}, "states_at_the_fermi_level_per_eV_per_atom_of_its_element": {"Ca 3d": 0.59, "Zn 3d": 0.005}}, "ground_state": {"method": "r²SCAN", "program": "our DFT code", "energy_above_hull_meV_per_atom": 0, "magnetic_order": "none"}, "notes_on_the_results": {"notes": ["Within 1.5 eV of the Fermi level the density of states, per eV and atom and averaged over about 0.1 eV, is highest (0.56) at −0.30 eV. It stays above half of that from −1.68 to +1.23 eV. Within 1.5 eV of the Fermi level it is lowest (0.23) at +1.35 eV.", "The rest of the states lies in shells that aren't named, such as most elements' outer s, or in no orbital, as between the atoms. At the Fermi level it is so large that the named shells are a poor description. Most metals' empty p shells aren't projected on, so their neighbours' counts and shares take in part of that weight.", "The remaining notes are on the crystal's structure and ground state.", "Only estimates put some other structures of this formula higher, so one may still be lower. They rest on stored DFT results in ABINIT's r²SCAN, shifted by a fit to the scale of our DFT code's r²SCAN. Only the shift depends on structures that a learned potential relaxed."]}, "run_times": {"this_property": ["Our DFT code, r²SCAN single point with density of states, 2 runs (6 atoms, 9×9×9 k-mesh, 17×17×17 k-mesh for the density of states): 13 to 24 s each on 16 vCPUs.", "Of these, the runs added for the analysis of the shells used 6.4 vCPU-minutes.", "Of these, the runs added for the analysis of the Fermi level used 3.5 vCPU-minutes."]}}